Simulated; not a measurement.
{"formula": "LiHI", "space_group": "C2/m", "property": "refractive index and optical absorption", "method": {"name": "r²SCAN+rVV10 by independent particles, moved to HSE06's gap, without excitons, local fields, phonons or spin–orbit coupling", "program": "dft", "known_error": "In our tests on 54 crystals with direct gaps over 1.2 eV, it missed the refractive index measured below the gap by 3% on average, while Abbe numbers were about a quarter too high, and absorption near the edge was often only half the measured."}, "notes": ["Local fields would lower the index and the absorption most for light polarised perpendicular to its layers. In our tests on four layered semiconductors, that index less the one within the layers was 0.2 to 0.6 too high, so a large birefringence may be half the real one, and a small one many times too small or of the wrong sign. If p, d or f levels of I form a band edge, spin–orbit coupling mixes them, which can brighten a weak or forbidden transition, though not one that parity forbids, and can shrink the spread between polarisations.", "The onsets rest on HSE06's gap, which is too narrow in such halides, and leave out excitons, which lower a real edge and so take back part of that error. In our tests on five, that gap lay from 1.5 eV under the measured edge of absorption to 0.3 above it.", "Coordinates of k are in the reciprocal axes of the conventional cell.", "The remaining notes are on the crystal's structure and ground state.", "The gap in r²SCAN+rVV10 is typically 20 to 30% too narrow, by our tests.", "With spin–orbit coupling a gap in r²SCAN+rVV10 is usually too narrow, so it needn't be nearer the real one than the gap without."], "caution": "Some of these results are doubtful; see the notes after them.", "values": {"refractive_index_at_long_wavelengths": 1.7, "electronic_permittivity": 2.91, "refractive_index_at_589_nm": 1.74, "refractive_index_at_589_nm_by_polarisation": {"at 24° from c": 1.72, "along b": 1.74, "at 25° from a": 1.76}, "birefringence_at_long_wavelengths": 0.038, "birefringence_at_589_nm": 0.041, "abbe_number": 30, "onset_of_direct_absorption_at_1_per_μm_eV": 6.17, "onset_above_band_gap_eV": 0.42, "onset_of_direct_absorption_at_10_per_μm_eV": 6.31, "direct_absorption_at_589_nm_per_μm": 0, "efficiency_of_an_ideal_solar_cell_0.5_μm_thick_by_direct_absorption_percent": 0.0}, "structure": {"cell": {"a": 7.978, "b": 4.623, "c": 8.465, "beta": 90.56}, "sites": [["Li", "4i", 0.1664, 0, 0.373], ["H", "4i", 0.4593, 0, 0.9782], ["I", "4i", 0.1685, 0, 0.7061]], "relaxed_in": "r²SCAN+rVV10", "starting_structure": "a calculated one from the Alexandria database"}, "ground_state": {"method": "r²SCAN+rVV10", "program": "dft", "energy_above_hull_meV_per_atom": 29, "magnetic_order": "none"}, "notes_on_the_results": {"notes": ["Every transition is moved up by 0.55 eV, which makes the least direct gap 6.09 eV, as in HSE06. The band gap in HSE06 is 5.75 eV, and without phonons nothing is absorbed between the two.", "The transition across r²SCAN+rVV10's least direct gap, at the zone-boundary point k = (1, 0, −0.5), is forbidden or nearly so: its Kane energy 2|p|²/m is under 0.01 eV. The first transition at that point whose mean Kane energy is 1 eV or more lies 0.39 eV higher.", "Some polarisation reaches 1 per μm at 6.13 eV, and at 6.21 eV all of them do, a spread of 0.08 eV. The first polarisation lies at 28° from c and the last along b, 90° apart.", "Up to 13 eV, the mean ε₂, smoothed by 0.1 eV, has peaks of 6.3 at 7.4 eV and 8.1 at 8.5 eV.", "Spin–orbit coupling, which is left out, narrows the least direct gap by 0.32 eV, and may move the onsets by as much."]}, "run_times": {"this_property": ["HSE06 single point with band energies (6 atoms, 36 k-points, bands at 4 k-points): 7 s on 16 vCPUs (Intel Xeon).", "r²SCAN+rVV10 single point with independent-particle optics (6 atoms, 108 k-points, 53 bands, k·p interpolation between the k-points): 42 s on 4 vCPUs (Intel Xeon).", "r²SCAN+rVV10 single point with independent-particle optics (6 atoms, 108 k-points, 1 k-point for the optics, 19 empty bands): 18 s on 4 vCPUs (Intel Xeon).", "Together these used 5.9 vCPU-minutes."]}}